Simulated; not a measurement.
{"formula": "Au2InSb", "space_group": "R-3m", "property": "Mössbauer parameters", "of": {"nucleus": "121Sb"}, "method": {"name": "r²SCAN", "program": "dft", "known_error": "In our tests its isomer shifts missed 16 measured ones by 0.5 mm/s on average, and its quadrupole couplings missed 83 measured ones of various elements, three of them Sb's, by 10% in the median."}, "notes": ["The parameters are for atoms at rest. Velocities are for the γ ray of 37.13 keV. The coupling is eQVzz, for the ground level's tabulated quadrupole moment Q of −543 mb (Stone, IAEA, INDC(NDS)-0833, 2021).", "The isomer shift is against InSb, from the density at the nucleus by a straight line that is fitted to the measured shifts of 16 sites. In our tests that line put InSb itself at +0.47 mm/s, and not at zero. How well it ranks similar crystals hasn't been tested.", "Spin–orbit coupling is left out, which can move the gradients at and beside Au, In and Sb. In our tests it moved some heavy elements' by next to nothing, and Bi's in Bi₂Se₃ by over half."], "caution": "Some of these results are doubtful; see the notes after them.", "values": {"sites": {"Sb": {"isomer_shift_mm_per_s": -2.15, "quadrupole_coupling_mm_per_s": -0.23}}}, "structure": {"cell": {"a": 4.107, "c": 18.857}, "sites": [["Au", "6c", 0, 0, 0.2502], ["In", "3a", 0, 0, 0], ["Sb", "3b", 0, 0, 0.5]], "relaxed_in": "r²SCAN", "starting_structure": "a calculated one from the Alexandria database"}, "ground_state": {"method": "r²SCAN", "program": "dft", "energy_above_hull_meV_per_atom": 66, "magnetic_order": "none"}, "notes_on_the_results": {"notes": ["At Sb, a coarser mesh of k-points changes the quadrupole coupling by 0.06 mm/s.", "So its gradient, in 10²¹ V/m², isn't given as a value: Vzz = +0.52 along c and η = 0.", "By Löwdin's projections, Sb's valence shell holds 1.84 s and 3.32 p electrons, of which the p orbital along the axis of Vzz holds 1.08 electrons, and the two across it 1.12 each on average. These counts move charge from anions to cations, so they compare only between sites with like neighbours, and to about 0.03 electron. In our tests an imbalance of under 0.2 electron followed the gradient poorly. In a few test crystals an s electron was worth about −19 mm/s of shift, and a p electron +1.", "The remaining notes are on the crystal's structure and ground state.", "The crystal lies 66 meV per atom above another structure of this formula, one built by analogy with a form of Pt₂InSb, in space group P-6m2."]}, "run_times": {"this_property": ["r²SCAN single point with electric field gradients, 2 runs (4 atoms): 20 s (5,324 k-points) and 26 s (10,976 k-points) on 16 vCPUs (Intel Xeon).", "r²SCAN single point (4 atoms, 2,560 k-points): 33 s on 4 vCPUs (Intel Xeon).", "Together these used 14 vCPU-minutes."]}}